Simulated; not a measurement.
{"formula": "Mn3Fe2Ti(PO4)6", "space_group": "P1", "property": "Bader charges", "method": {"name": "r²SCAN+U (U = 1.7 eV on Mn, 2.5 eV on Fe and 1.4 eV on Ti), with Bader's analysis of the density", "program": "our DFT code", "known_error": "In our tests on over 100 crystals, our DFT code's and VASP's mean charges of an element differed by 0.01 e in the median, and by about 0.3 e at most, in perchlorates, where our DFT code's match a calculation with all the electrons."}, "notes": ["Sites are numbered by element in the order of the structure's list, and are given only where an element's atoms differ by 0.05 e or more.", "A Bader charge is not an oxidation state: in a salt it's usually smaller, and in an alloy it also counts how the atoms share the space.", "Our own script averages the atoms' charges, and gives any maximum of the density on a bond between two like atoms of a non-metal or metalloid to those atoms.", "The remaining notes are on the crystal's structure and ground state.", "In our tests on oxides, the gap in r²SCAN with a U missed measured ones by 0.5 eV on average, and was about as often too wide as too narrow.", "r²SCAN+U can choose the wrong magnetic order, or give one to a crystal that really has none.", "With a U, an order of the d orbitals can distort a crystal far more than it really does."], "caution": "The crystal's structure or ground state is in some doubt; see the notes after the results.", "structure": {"cell": {"a": 8.26, "b": 8.45, "c": 8.547, "alpha": 119.59, "beta": 118.65, "gamma": 90.03}, "sites": [["Mn", "1a", 0, 0, 0], ["Mn", "1a", 0.1453, 0.7113, 0.4228], ["Mn", "1a", 0.6409, 0.2084, 0.414], ["Fe", "1a", 0.0731, 0.3537, 0.7048], ["Fe", "1a", 0.5725, 0.8546, 0.7066], ["Ti", "1a", 0.504, 0.4947, 0.9942], ["P", "1a", 0.3163, 0.0953, 0.9054], ["P", "1a", 0.3195, 0.3983, 0.501], ["P", "1a", 0.3185, 0.8142, 0.207], ["P", "1a", 0.8125, 0.5974, 0.4882], ["P", "1a", 0.8262, 0.8973, 0.2127], ["P", "1a", 0.842, 0.3207, 0.9301], ["O", "1a", 0.0043, 0.67, 0.5231], ["O", "1a", 0.0103, 0.8579, 0.3335], ["O", "1a", 0.0136, 0.4803, 0.1535], ["O", "1a", 0.1291, 0.0383, 0.8833], ["O", "1a", 0.1347, 0.846, 0.078], ["O", "1a", 0.1382, 0.2441, 0.2992], ["O", "1a", 0.3058, 0.2624, 0.8739], ["O", "1a", 0.3111, 0.4301, 0.6929], ["O", "1a", 0.3118, 0.6167, 0.0404], ["O", "1a", 0.3304, 0.9309, 0.7183], ["O", "1a", 0.3309, 0.7952, 0.385], ["O", "1a", 0.335, 0.5961, 0.5267], ["O", "1a", 0.4992, 0.1442, 0.1083], ["O", "1a", 0.5029, 0.9745, 0.3332], ["O", "1a", 0.5083, 0.3635, 0.5252], ["O", "1a", 0.6425, 0.5219, 0.2586], ["O", "1a", 0.6451, 0.7384, 0.1024], ["O", "1a", 0.6508, 0.3636, 0.8932], ["O", "1a", 0.7719, 0.7525, 0.6448], ["O", "1a", 0.8058, 0.9062, 0.0283], ["O", "1a", 0.8127, 0.1253, 0.9028], ["O", "1a", 0.8345, 0.4328, 0.5217], ["O", "1a", 0.8392, 0.0923, 0.3873], ["O", "1a", 0.8748, 0.3054, 0.7632]], "relaxed_in": "r²SCAN+U (U = 1.7 eV on Mn, 2.5 eV on Fe and 1.4 eV on Ti)", "starting_structure": "a calculated one from the Alexandria database"}, "values": {"mean_charges_e": {"Mn": 2.04, "Fe": 1.58, "Ti": 2.49, "P": 3.9, "O": -1.47}, "charges_of_unlike_sites_e": {"Mn1": 1.98, "Mn2": 2.14, "Mn3": 1.99, "O1": -1.42, "O2": -1.43, "O3": -1.43, "O4": -1.48, "O5": -1.48, "O6": -1.54, "O7": -1.49, "O8": -1.5, "O9": -1.48, "O10": -1.41, "O11": -1.4, "O12": -1.41, "O13": -1.52, "O14": -1.47, "O15": -1.47, "O16": -1.44, "O17": -1.45, "O18": -1.44, "O19": -1.53, "O20": -1.47, "O21": -1.47, "O22": -1.47, "O23": -1.46, "O24": -1.53}, "mean_basin_volumes_Å3": {"Mn": 7.4, "Fe": 11.3, "Ti": 6.7, "P": 2.8, "O": 15.0}}, "ground_state": {"method": "r²SCAN+U", "program": "our DFT code", "energy_above_hull_meV_per_atom": 66, "magnetic_order": "ferrimagnetic", "kind_of_order_is_decided_in_this_method": false}, "notes_on_the_results": {"notes": ["The remaining notes are on the crystal's structure and ground state.", "The crystal's relaxation began in space group R3 with 36 atoms in the primitive cell, and didn't keep that symmetry.", "The magnetic order is undecided, since the lowest states are too close to rank with confidence."]}, "run_times": {"this_property": ["Our DFT code, r²SCAN+U single point with Bader charges (36 atoms, 5×5×5 k-mesh, spin-polarised): 5.1 min on 16 vCPUs (AMD EPYC)."]}}